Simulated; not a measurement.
{"formula": "LaYAu2", "space_group": "Amm2", "property": "orbital make-up of the electronic states", "method": {"name": "r²SCAN, with Löwdin's projections of the states", "program": "our DFT code", "known_error": "In our tests on 61 crystals, our DFT code and VASP agreed within 0.05 eV on a centre and 1 point on a share nine times in ten, but another choice of orbitals often changes a share by 10 to 60% of itself, and typically moves a centre by 0.1 eV, or by 0.3 for an early metal's d and 0.7 for a metal's p."}, "notes": ["Our DFT code projects the states on free atoms' orbitals, made orthogonal by Löwdin's method, and our own script averages over energy, so counts and shares are approximate.", "A shell's centre is the mean energy of the middle 80% of its filled states, over all its element's atoms, and its marks are the means around their 10% and 90% points. Its count includes its share of the bonds, so a formally empty shell has one too.", "Energies are from the Fermi level, and states are counted down to −12 eV, or −17 for La 5d and Y 4d. A shell may have gaps between its marks, so its centre is a mean and needn't be a level. Weight in a distant band can pull a mark far out, and the centre too.", "Densities of states are of both spins, and are converged to about 5%, except beside narrow peaks and in dips. Those at the Fermi level are averaged over about 0.1 eV, so beside a steep edge they take in its tail.", "The rest of the states lies in shells that aren't named, such as most elements' outer s, or in no orbital, as between the atoms. Most metals' empty p shells aren't projected on, so their neighbours' counts and shares take in part of that weight.", "The d shells of La and Y are wide enough to take in part of the neighbours' states, so their weight in the filled states and at the Fermi level can be too high.", "The f shell of La is empty in the free atom, so its count is mixed in from other states, and its weight in the filled states and at the Fermi level depends much on the projection.", "These states are calculated without spin–orbit coupling, which would split Au 5d."], "structure": {"cell": {"a": 4.718, "b": 3.881, "c": 11.249}, "sites": [["La", "2a", 0, 0, 0], ["Y", "2b", 0.5, 0, 0.2735], ["Au", "2a", 0, 0, 0.7263], ["Au", "2b", 0.5, 0, 0.5505]], "relaxed_in": "r²SCAN", "starting_structure": "a calculated one from the Open Quantum Materials Database"}, "values": {"filled_shells": {"La 5d": {"electrons_per_atom": 2.3, "centre_eV": -2.43, "lower_mark_eV": -5.8, "upper_mark_eV": -0.2}, "La 4f": {"electrons_per_atom": 0.2, "centre_eV": -2.25, "lower_mark_eV": -5.5, "upper_mark_eV": -0.2}, "Y 4d": {"electrons_per_atom": 2.0, "centre_eV": -2.15, "lower_mark_eV": -5.6, "upper_mark_eV": -0.2}, "Au 5d": {"electrons_per_atom": 9.5, "centre_eV": -5.09, "lower_mark_eV": -5.8, "upper_mark_eV": -4.3}}, "states_at_the_fermi_level_per_eV_per_atom": 0.63, "mean_states_per_eV_per_atom_in_ranges_from_the_fermi_level": {"−1.5 to 0 eV": 0.59, "−0.3 to 0 eV": 0.78, "0 to 0.3 eV": 0.66, "0 to 1.5 eV": 1.0}, "shares_at_the_fermi_level_percent": {"La 5d": 34, "Y 4d": 32, "La 4f": 5, "Au 5d": 3, "the rest": 26}, "states_at_the_fermi_level_per_eV_per_atom_of_its_element": {"La 5d": 0.85, "La 4f": 0.12, "Y 4d": 0.81, "Au 5d": 0.038}}, "ground_state": {"method": "r²SCAN", "program": "our DFT code", "energy_above_hull_meV_per_atom": 20, "magnetic_order": "none"}, "notes_on_the_results": {"notes": ["Within 1.5 eV of the Fermi level the density of states, per eV and atom and averaged over about 0.1 eV, is highest (1.43) at +1.35 eV. Within 1.5 eV of the Fermi level it is lowest (0.25) at the lower end of that range."]}, "run_times": {"this_property": ["Our DFT code, r²SCAN single point with density of states (4 atoms, 800 k-points, 4,536-point k-mesh for the density of states): 29 s on 16 vCPUs (AMD EPYC)."]}}